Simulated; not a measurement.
{"formula": "Mo4Cr5", "space_group": "I4/mmm", "property": "plasma frequency and Fermi velocity", "method": {"name": "r²SCAN", "program": "The DFT code and BoltzTraP2 26.3.1", "known_error": "In our tests on 28 metals, its plasma frequencies missed the measured ones by 13% in the median and were mostly too high, most of all in the magnets Fe and FeSn, at 1.7 and 2.6 times the measured."}, "notes": ["BoltzTraP2 interpolated the bands from 1380 irreducible k-points. The sums over the Fermi surface are at 300 K, without spin–orbit coupling. The plasma frequency is Drude's, unscreened. All electrons are taken to have one mean free path λ, which isn't calculated. Correlations that make electrons heavier are left out.", "These are the figures of the magnetic order that is given, and can change much with that order.", "The remaining notes are on the crystal's structure and ground state.", "r²SCAN puts the magnetic metals Cr, Fe and Co too low in energy beside many of their compounds, so one that has been made can seem unstable, most of all where that element is among its competing phases.", "r²SCAN can give a metal moments that are too large, or that the real one lacks, and can choose the wrong order.", "r²SCAN's large moments on Cr made several metals' volumes over 5% too large in our tests."], "values": {"plasma_frequency_eV": 3.82, "rms_fermi_velocity_1e5_m_per_s": 5.37, "resistivity_times_mean_free_path_1e-16_ohm_m2": 18.8, "lowest_plasma_frequency_eV": 3.55, "highest_plasma_frequency_eV": 4.3, "resistivity_times_mean_free_path_along_best_axis_1e-16_ohm_m2": 15.4, "resistivity_times_mean_free_path_along_worst_axis_1e-16_ohm_m2": 21.2}, "structure": {"cell": {"a": 9.122, "c": 3.061}, "sites": [["Mo", "8i", 0.3299, 0, 0], ["Cr", "2a", 0, 0, 0], ["Cr", "8h", 0.3351, 0.3351, 0]], "relaxed_in": "r²SCAN", "starting_structure": "a calculated one from the Alexandria database"}, "ground_state": {"method": "r²SCAN", "program": "dft", "energy_above_hull_meV_per_atom": 121, "magnetic_order": "antiferromagnetic"}, "notes_on_the_results": {"notes": ["The plasma frequency is 3.55 eV in the ab plane and 4.30 along c, with a root mean square of 3.82. On their own k-mesh, these sums have 0.27 states per eV and atom at the Fermi level.", "The resistivity times λ is 21.2 × 10⁻¹⁶ Ω m² in the ab plane and 15.4 along c, with a harmonic mean of 18.8."]}, "run_times": {"this_property": ["r²SCAN single point with band energies, 13 runs (18 atoms, 352 k-points, spin-polarised): from 40 s (bands at 96 k-points) to 3.1 min (bands at 320 k-points) on 16 vCPUs (Intel Xeon), summing to 20 min.", "BoltzTraP2, band interpolation and Boltzmann transport, 5 runs (18 atoms, 24 bands): from 7 s (45 irreducible k-points) to 27 s (1,380 irreducible k-points) on 4 vCPUs (AMD EPYC), summing to 64 s.", "Together these used 5.5 vCPU-hours."]}}